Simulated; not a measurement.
{"material": "amorphous Si₀.₇In₀.₃O₁.₈₅ on 4H-SiC", "family": "amorphous insulators on GaN and silicon carbide", "design": {"channel": "4H-SiC", "host": "Si", "guest": "In", "share": 0.3, "nitrogen": 0}, "what": "one cell of amorphous Si₀.₇In₀.₃O₁.₈₅", "formula": "In12O74Si28", "method": "Quenched from the melt with the learned potential PET-MAD, which also gave the vibrations, and relaxed with its cell in r²SCAN (our DFT code). The gap with vibrations is from one snapshot, so its difference from the gap at rest is noisy. A gap is at Γ. It passes over one filled level for every 20 anions, and up to as many empty ones that are spread over fewer than ten atoms. The optical permittivity is from r²SCAN in VASP.", "check_against_measurements": {"summary": "Barriers for holes were compared with 18 photoemission values from three groups, mostly of simple oxides on GaN. A change of insulator within one group's values was 0.63 eV off, against 1.03 eV for predicting no change, but among the metal oxides alone it was hardly better than predicting no change. Barriers for electrons failed the same check (1.6 eV off, no better than no change), and oxynitrides, the interface's own dipole and the other properties are unchecked.", "properties": {"barrier for holes": {"bar": "missed, with an error in a change of 0.63 eV, where 0.5 was allowed and predicting no change gives 1.03", "least_change_taken_as_resolved": "0.65 eV"}}, "failed": {"barrier for electrons": "an error in a change of 1.63 eV, against a bar of 0.50 and 1.60 for predicting no change"}}, "known_limit": "Against 12 measured cases on GaN and SiC, ten of this method's conduction edges were within about 0.8 eV, as often high as low. MgO's was about 3 eV too low, and that of an oxide of Al and Ti 1.5 eV too high. So a change in the barrier for electrons between insulators was no better than predicting none.", "caveats": ["By our own rule, a cell is partly crystallised if its cations' strongest Bragg peak is over half a perfect crystal's. Glassy ones have 0.15 to 0.4 of it, and some lie between.", "The hybrid's gaps of these glasses can miss those of real films by about 2 eV either way. Silica's is 9.9 eV against a measured 8.9 (Afanas'ev and Stesmans, 2000), and MgO's barriers on GaN are 2.3 eV for holes and 0.1 for electrons, against a measured 1.2 and 2.8 (Supardan and colleagues, 2019)."], "quench_ps": 13.8, "partly_crystallised": false, "density_g_cm3": 3.585, "optical_permittivity_zz": 2.673, "gap_ev": {"r2scan": 3.169, "hse06": 4.307, "dielectric_dependent_pbe0": 6.338, "dielectric_dependent_pbe0_with_vibrations": 6.081}, "cations": {"In": {"anions_around": 5.167, "median_bond_angstrom": 2.149}, "Si": {"anions_around": 4.0, "median_bond_angstrom": 1.621}}, "largest_force_left_ev_angstrom": 0.015, "structure_from_learned_potential": {"lattice_angstrom": [[11.635, 0.0, 0.0], [0.0, 11.635, 0.0], [0.0, 0.0, 11.635]], "sites_fractional": [["Si", 0.1657, 0.5822, 0.4318], ["In", 0.3021, 0.8905, 0.5283], ["In", 0.5266, 0.8778, 0.1111], ["In", 0.5798, 0.3203, 0.5267], ["Si", 0.1741, 0.1165, 0.4253], ["O", 0.3711, 0.2566, 0.1138], ["O", 0.7264, 0.0099, 0.4735], ["O", 0.4861, 0.8345, 0.7662], ["Si", 0.7064, 0.7133, 0.2424], ["O", 0.5155, 0.6992, 0.0585], ["O", 0.0044, 0.7405, 0.2451], ["O", 0.4542, 0.9988, 0.5572], ["Si", 0.2357, 0.2555, 0.6313], ["O", 0.9605, 0.0882, 0.1479], ["O", 0.2837, 0.1253, 0.3418], ["O", 0.3193, 0.1476, 0.6625], ["O", 0.1244, 0.9523, 0.2352], ["O", 0.4745, 0.4621, 0.0876], ["O", 0.2216, 0.1998, 0.9377], ["In", 0.1539, 0.0043, 0.8862], ["O", 0.1698, 0.223, 0.5156], ["Si", 0.7114, 0.4853, 0.3342], ["In", 0.9781, 0.282, 0.1036], ["Si", 0.7136, 0.253, 0.1895], ["O", 0.6057, 0.8075, 0.259], ["O", 0.2003, 0.628, 0.7945], ["Si", 0.1435, 0.3063, 0.8766], ["O", 0.8007, 0.2517, 0.0853], ["O", 0.9649, 0.4158, 0.211], ["In", 0.0404, 0.7457, 0.0784], ["O", 0.15, 0.6043, 0.569], ["Si", 0.4879, 0.3245, 0.0613], ["Si", 0.7504, 0.4257, 0.7156], ["O", 0.991, 0.0528, 0.8797], ["O", 0.4298, 0.3345, 0.4199], ["O", 0.8384, 0.5205, 0.3683], ["O", 0.8351, 0.4132, 0.6055], ["Si", 0.9287, 0.7987, 0.3429], ["O", 0.7901, 0.5384, 0.7873], ["Si", 0.2494, 0.1941, 0.0787], ["O", 0.7572, 0.3148, 0.7964], ["Si", 0.7768, 0.7973, 0.0125], ["O", 0.4862, 0.0524, 0.7847], ["Si", 0.2023, 0.5694, 0.9227], ["Si", 0.1833, 0.6933, 0.6722], ["O", 0.5748, 0.2533, 0.1545], ["O", 0.684, 0.907, 0.6752], ["O", 0.2719, 0.0557, 0.095], ["O", 0.9195, 0.9378, 0.3186], ["Si", 0.9587, 0.4538, 0.3412], ["Si", 0.0104, 0.0282, 0.2643], ["O", 0.7972, 0.7512, 0.3405], ["O", 0.3109, 0.3695, 0.6083], ["O", 0.5199, 0.2881, 0.9344], ["O", 0.1545, 0.2765, 0.7419], ["O", 0.7771, 0.2394, 0.4807], ["Si", 0.8937, 0.303, 0.5405], ["O", 0.4399, 0.9378, 0.9748], ["O", 0.3929, 0.8151, 0.3865], ["O", 0.3178, 0.599, 0.9961], ["O", 0.7648, 0.109, 0.8977], ["O", 0.5584, 0.779, 0.5399], ["O", 0.6429, 0.6867, 0.7106], ["O", 0.6522, 0.5878, 0.2631], ["O", 0.5061, 0.0099, 0.2538], ["O", 0.9683, 0.3486, 0.4336], ["O", 0.9728, 0.7766, 0.4746], ["O", 0.1551, 0.8812, 0.0247], ["Si", 0.7145, 0.1372, 0.4092], ["Si", 0.7729, 0.9948, 0.6136], ["Si", 0.4226, 0.9359, 0.8411], ["O", 0.58, 0.1715, 0.4186], ["O", 0.0509, 0.1239, 0.3554], ["O", 0.5401, 0.206, 0.6563], ["O", 0.619, 0.4424, 0.6663], ["O", 0.7446, 0.1414, 0.2733], ["O", 0.9076, 0.8496, 0.0162], ["In", 0.4424, 0.1768, 0.296], ["Si", 0.3261, 0.7381, 0.2897], ["Si", 0.5851, 0.8133, 0.6734], ["Si", 0.4489, 0.1006, 0.6555], ["O", 0.3063, 0.8357, 0.1859], ["O", 0.4117, 0.5461, 0.5212], ["O", 0.7613, 0.1127, 0.6774], ["O", 0.7648, 0.7389, 0.8876], ["O", 0.1731, 0.995, 0.4937], ["O", 0.2176, 0.6949, 0.3653], ["O", 0.715, 0.3645, 0.2703], ["O", 0.7662, 0.7061, 0.1163], ["O", 0.0756, 0.7885, 0.6778], ["O", 0.8993, 0.9349, 0.6163], ["Si", 0.7737, 0.6728, 0.768], ["In", 0.8962, 0.1846, 0.7896], ["In", 0.8568, 0.029, 0.0165], ["Si", 0.2195, 0.9342, 0.1381], ["O", 0.298, 0.7595, 0.6365], ["O", 0.0464, 0.5541, 0.3742], ["O", 0.0885, 0.609, 0.9903], ["O", 0.1464, 0.2496, 0.1445], ["O", 0.2412, 0.4672, 0.4088], ["O", 0.9591, 0.2247, 0.6297], ["O", 0.1991, 0.4287, 0.9081], ["In", 0.5482, 0.9106, 0.399], ["In", 0.6259, 0.1913, 0.828], ["O", 0.8632, 0.7217, 0.6752], ["O", 0.3778, 0.629, 0.2203], ["In", 0.5681, 0.5924, 0.5653], ["Si", 0.3491, 0.4288, 0.4858], ["Si", 0.9549, 0.8059, 0.6094], ["Si", 0.4262, 0.599, 0.0877], ["O", 0.0108, 0.2924, 0.9183], ["O", 0.2892, 0.9444, 0.8021], ["O", 0.6345, 0.473, 0.4484], ["O", 0.698, 0.9089, 0.0376]]}, "structure_after_r2scan": {"lattice_angstrom": [[11.99, 0.277, 0.061], [0.277, 11.504, -0.265], [0.061, -0.265, 11.257]], "sites_fractional": [["Si", 0.1633, 0.5842, 0.4239], ["In", 0.3059, 0.8987, 0.5565], ["In", 0.5267, 0.8666, 0.1043], ["In", 0.5821, 0.3251, 0.5274], ["Si", 0.1826, 0.1165, 0.432], ["O", 0.3751, 0.2502, 0.1183], ["O", 0.7175, 0.9906, 0.4636], ["O", 0.4915, 0.8389, 0.7683], ["Si", 0.7156, 0.7103, 0.241], ["O", 0.5092, 0.6901, 0.0482], ["O", 0.9957, 0.7359, 0.2367], ["O", 0.4535, 0.0049, 0.5585], ["Si", 0.2341, 0.27, 0.6355], ["O", 0.9702, 0.0967, 0.1541], ["O", 0.2914, 0.1144, 0.3473], ["O", 0.3219, 0.1646, 0.6674], ["O", 0.1178, 0.9384, 0.2282], ["O", 0.4665, 0.4581, 0.0847], ["O", 0.2189, 0.2013, 0.9419], ["In", 0.1558, 0.0148, 0.8792], ["O", 0.174, 0.2354, 0.5148], ["Si", 0.7186, 0.4803, 0.3409], ["In", 0.983, 0.2827, 0.1138], ["Si", 0.7129, 0.2449, 0.1854], ["O", 0.6045, 0.795, 0.2585], ["O", 0.1942, 0.6263, 0.7965], ["Si", 0.1396, 0.3119, 0.886], ["O", 0.8046, 0.2409, 0.0805], ["O", 0.9417, 0.4191, 0.2206], ["In", 0.0388, 0.7694, 0.072], ["O", 0.1481, 0.6096, 0.5662], ["Si", 0.4855, 0.3187, 0.0622], ["Si", 0.7393, 0.4147, 0.7075], ["O", 0.994, 0.0606, 0.8848], ["O", 0.4282, 0.3275, 0.4283], ["O", 0.8327, 0.519, 0.4007], ["O", 0.781, 0.3535, 0.578], ["Si", 0.9265, 0.8038, 0.3399], ["O", 0.808, 0.528, 0.7446], ["Si", 0.2502, 0.2009, 0.0876], ["O", 0.7536, 0.321, 0.8078], ["Si", 0.7782, 0.8008, 0.0066], ["O", 0.4841, 0.0602, 0.79], ["Si", 0.1997, 0.5727, 0.9282], ["Si", 0.1795, 0.6967, 0.6764], ["O", 0.5784, 0.2602, 0.1554], ["O", 0.6824, 0.916, 0.6795], ["O", 0.2608, 0.0608, 0.1046], ["O", 0.9201, 0.946, 0.3195], ["Si", 0.9525, 0.4557, 0.3573], ["Si", 0.0143, 0.0287, 0.2694], ["O", 0.7992, 0.7594, 0.3423], ["O", 0.2989, 0.3866, 0.6154], ["O", 0.5176, 0.2766, 0.9308], ["O", 0.1475, 0.2843, 0.7454], ["O", 0.8339, 0.1756, 0.4386], ["Si", 0.8921, 0.2717, 0.527], ["O", 0.4269, 0.9423, 0.9811], ["O", 0.3836, 0.8165, 0.3969], ["O", 0.3128, 0.6031, 0.9984], ["O", 0.7679, 0.0941, 0.8836], ["O", 0.5603, 0.7788, 0.5423], ["O", 0.6571, 0.6918, 0.7105], ["O", 0.6801, 0.5777, 0.2511], ["O", 0.507, 0.0055, 0.2559], ["O", 0.9683, 0.3493, 0.4464], ["O", 0.98, 0.7839, 0.47], ["O", 0.1625, 0.8847, 0.0108], ["Si", 0.7259, 0.1131, 0.3897], ["Si", 0.7652, 0.9961, 0.607], ["Si", 0.4219, 0.9459, 0.8422], ["O", 0.6046, 0.1797, 0.4142], ["O", 0.0638, 0.1218, 0.3612], ["O", 0.5352, 0.2138, 0.6577], ["O", 0.6092, 0.4503, 0.6766], ["O", 0.7336, 0.1153, 0.2444], ["O", 0.8965, 0.8676, 0.0225], ["In", 0.4445, 0.1725, 0.3055], ["Si", 0.3206, 0.7415, 0.2936], ["Si", 0.5943, 0.818, 0.6776], ["Si", 0.4476, 0.1123, 0.6605], ["O", 0.3064, 0.8365, 0.1857], ["O", 0.4073, 0.5483, 0.5268], ["O", 0.7503, 0.1249, 0.6608], ["O", 0.7944, 0.7242, 0.883], ["O", 0.1791, 0.003, 0.5113], ["O", 0.2097, 0.6964, 0.3573], ["O", 0.7289, 0.3486, 0.2844], ["O", 0.7723, 0.7103, 0.1107], ["O", 0.0722, 0.7978, 0.6854], ["O", 0.8914, 0.9398, 0.6202], ["Si", 0.7883, 0.6665, 0.7526], ["In", 0.8933, 0.1839, 0.7921], ["In", 0.8552, 0.0479, 0.0248], ["Si", 0.2205, 0.9338, 0.1341], ["O", 0.2925, 0.7576, 0.6482], ["O", 0.0447, 0.5501, 0.376], ["O", 0.088, 0.6173, 0.9978], ["O", 0.1519, 0.271, 0.1554], ["O", 0.2469, 0.47, 0.4001], ["O", 0.9598, 0.2216, 0.6346], ["O", 0.1993, 0.4303, 0.9189], ["In", 0.5386, 0.9031, 0.4008], ["In", 0.6326, 0.1881, 0.8205], ["O", 0.8708, 0.7209, 0.6606], ["O", 0.3834, 0.6306, 0.2249], ["In", 0.5564, 0.5962, 0.5724], ["Si", 0.3451, 0.433, 0.4895], ["Si", 0.9571, 0.8116, 0.6095], ["Si", 0.4221, 0.5973, 0.0851], ["O", 0.0113, 0.3013, 0.9288], ["O", 0.2956, 0.9588, 0.7895], ["O", 0.6217, 0.4789, 0.4413], ["O", 0.681, 0.9002, 0.0193]]}, "run_times": ["r²SCAN and HSE06 on the channel's crystal in our DFT code (8 atoms): 8 s on 16 vCPUs (Intel Xeon).", "melt, quench and vibrations of the glass with PET-MAD, 6 runs (114 atoms): 982 to 2,433 s each on 4 vCPUs (AMD EPYC, Intel Xeon).", "r²SCAN relaxation of the glass in our DFT code, 6 runs (114 atoms): 169 to 871 s each on 16 vCPUs (AMD EPYC).", "levels of the glass in our DFT code, once with HSE06 and twice with dielectric-dependent PBE0, 6 runs (114 atoms): 224 to 429 s each on 16 vCPUs (AMD EPYC, Intel Xeon).", "melt and quench of the insulator on the channel with PET-MAD, 10 runs (294 atoms): 911 to 2,021 s each on 16 vCPUs (AMD EPYC, Intel Xeon).", "r²SCAN relaxation of the stack in our DFT code, 10 runs (390 atoms): 237 to 1,287 s each on 16 vCPUs (AMD EPYC, Intel Xeon)."]}